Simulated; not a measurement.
{"formula": "K3Sr2PdO6", "space_group": "C2/m", "property": "band gap", "method": {"name": "HSE06, without phonons or spin–orbit coupling", "program": "dft", "known_error": "In our one test on a magnet of a 4d or 5d metal HSE06's gap was about 2 eV wider than the measured one, and in 44 magnetic insulators of 3d metals it missed by 0.7 eV on average."}, "notes": ["The remaining notes are on the crystal's structure and ground state.", "Without a U, r²SCAN can turn an insulating oxide or halide with moments into a metal.", "r²SCAN can give a metal moments that are too large, or that the real one lacks, and can choose the wrong order."], "caution": "Some of these results are doubtful; see the notes after them.", "values": {"band_gap_eV": 0.64, "gap_type": "direct", "valence_top_at": "Γ", "conduction_bottom_at": "Γ", "least_direct_gap_eV": 0.64, "sizes_of_the_largest_moments_within_atomic_spheres_μB": {"Pd": 0.39, "O": 0.12}}, "structure": {"cell": {"a": 6.053, "b": 10.478, "c": 6.422, "beta": 108.47}, "sites": [["K", "2a", 0, 0, 0], ["K", "4g", 0, 0.3376, 0], ["Sr", "4h", 0, 0.1669, 0.5], ["Pd", "2d", 0, 0.5, 0.5], ["O", "4i", 0.2838, 0, 0.6901], ["O", "8j", 0.2035, 0.3607, 0.6922]], "relaxed_in": "r²SCAN", "starting_structure": "a calculated one from the Alexandria database"}, "ground_state": {"method": "r²SCAN", "program": "dft", "energy_above_hull_meV_per_atom": 66, "band_gap_eV": 0.0, "magnetic_order": "ferromagnetic"}, "notes_on_the_results": {"notes": ["Both edges belong to the minority spin.", "HSE06 can hold up moments and open a false gap in a compound of a 4d or 5d metal that is really a metal, as many ruthenates and molybdates are.", "The structure was relaxed as a metal's, since r²SCAN leaves it no gap.", "The remaining notes are on the crystal's structure and ground state.", "The ground state's Fermi level lies about 0.2 eV below a gap of about 1.9 eV, with 1 hole between them for every 12 atoms."]}, "run_times": {"this_property": ["HSE06 single point with band energies, 2 runs (12 atoms, 84 k-points, spin-polarised): 2.1 min (bands at 5 k-points) and 2.6 min (bands at 15 k-points) on 16 vCPUs (Intel Xeon).", "PBEsol+U single point (12 atoms, 18 k-points, spin-polarised): 11 s on 4 vCPUs (Intel Xeon).", "HSE06 single point (12 atoms, 84 k-points, spin-polarised): 77 s on 16 vCPUs (Intel Xeon).", "Together these used 96 vCPU-minutes."]}}